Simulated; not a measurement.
{"material": "Ca3Ag2Al7", "space_group": "R-3m (166)", "method": "Plane-wave PAW DFT in our DFT code, on a perfect, fully ordered crystal, which may really be disordered, or stable only at another pressure or temperature. The main method, r²SCAN, relaxed it at 0 K within its space group, and searched its primitive cell for a lower electronic or magnetic state. Its Fermi surface is in r²SCAN, PBEsol, LAK (the meta-GGA of Lebeda, Aschebrock and Kümmel), HSE06 and r²SCAN with spin–orbit coupling, all from that structure and any moments, with no further search. Spin–orbit coupling is left out unless it's named. The interpolated bands were cut into sheets at a row of energies, for a thermal mean at 295 K, and Chambers's formula was summed over the electrons' semiclassical orbits on them, without magnetic breakdown. Except in any section on phonons, the scattering isn't calculated. Every state is assumed to have either the same mean free path λ or the same relaxation time, whose size then cancels from the weak-field Hall coefficient. In r²SCAN, PBEsol, LAK, HSE06 and r²SCAN with spin–orbit coupling the sheets are the program's coarser ones, since the run with the usual ones failed. The Hall tensors for assumed scattering in r²SCAN, PBEsol, LAK, HSE06 and r²SCAN with spin–orbit coupling, at 295 K, and any bands' parts of them, come instead from further runs, in which our own code summed the weak-field limit of Chambers's formula over the sheets' triangles, with no orbits. Those sheets were cut at the usual accuracy.", "definitions": "The Hall tensor R is that of E = (R B) × J, and is negative for electrons. Its mean is a third of its trace. The Hall density is 1/|eR|, from that mean, and counts the carriers only for a single round pocket. ρλ is the resistivity times an equal path, and its mean is that of the mean conductivity. The Hall mobility is the size of the mean R over the mean resistivity, so in an anisotropic metal it mixes directions. It's left out where the anisotropy is extreme, or puts it above the mobility for every choice of axes. The ballistic conductance is per area of the named plane. x lies along a, y in the plane of a and b, and z at right angles to both.", "tests": "Our tests, as shares of a Hall tensor's largest component (or of 0.5e-10 m³/C, if that is more), for assumed scattering: in the main method, finer meshes and sheets moved about 4,000 metals' tensors at 0 K by a median 0.3%, about one in 100 by over 10%, and the worst by 56%. Our own sum over the triangles stands in for the orbits where the usual sheets failed, where ρλ differs over tenfold between directions, or where the tensors at 0 and 295 K lie very far apart. In PBEsol, VASP with BoltzTraP2 repeated 131 cells of up to 8 atoms within a median 2.5% for equal paths and 5% for equal times, though a tenth were over about 20% off, and the worst 73%. The finer settings moved the mean transverse magnetoresistance at 100 T nm by a median 0.3% of itself and up to 20%, where it's over 0.001%. HSE06's k-mesh is twice as coarse as the others', and neither it nor the phonons' meshes were tested.", "lab_check": "Our Hall coefficients missed their lab check, which was fixed beforehand for equal paths. In 15 nonmagnetic compounds at room temperature, two of them silicides and none an aluminide, the main method's differed from the measured ones by a median 59%, with one sign wrong, and 5 of 14 elements' signs were wrong too. For equal times the compounds' differed by 57%, with no sign wrong. With the phonons' own scattering they differed by 39%, with no sign wrong, in the 14 that gave a value. Most of the measurements are of films or were read off figures, and three doubtful ones were left out. Other studies of three of our worst misses, which we looked for only afterwards, differ from those used by up to tenfold and lie nearer to ours, so these figures may overstate our errors up to twofold.", "doubts": ["Some of these results are doubtful; see the notes after them."], "with_the_phonons'_scattering": "Its phonons weren't calculated, so its stability is unchecked too.", "Hall_coefficient_at_295_K_for_assumed_scattering_1e-10_m3_C": {"r²SCAN": {"equal_mean_free_paths": {"field along a": -0.93, "field along c": 1.69, "mean": -0.057}, "equal_relaxation_times": {"field along a": -0.757, "field along c": 2.15, "mean": 0.213}}, "PBEsol": {"equal_mean_free_paths": {"field along a": -0.466, "field along c": 1.38, "mean": 0.15}, "equal_relaxation_times": {"field along a": -0.835, "field along c": 1.69, "mean": 0.006}}, "LAK": {"equal_mean_free_paths": {"field along a": -1.92, "field along c": 1.82, "mean": -0.671}, "equal_relaxation_times": {"field along a": -1.23, "field along c": 2.24, "mean": -0.072}}, "HSE06": {"equal_mean_free_paths": {"field along a": -0.264, "field along c": 1.21, "mean": 0.228}, "equal_relaxation_times": {"field along a": -0.854, "field along c": 1.78, "mean": 0.024}}, "r²SCAN with spin–orbit coupling": {"equal_mean_free_paths": {"field along a": -0.937, "field along c": 1.64, "mean": -0.079}, "equal_relaxation_times": {"field along a": -0.575, "field along c": 2.18, "mean": 0.343}}}, "its_mean_for_equal_paths": {"sign": "The methods disagree on its sign.", "range_across_methods_1e-10_m3_C": 0.899, "as_percent_of_their_mean_size": 380.0, "equal_times_give_the_opposite_sign_in": ["r²SCAN", "r²SCAN with spin–orbit coupling"]}, "from_that_mean": {"PBEsol": {"sign": "as of holes", "Hall_density_1e22_per_cm3": 41.7, "Hall_density_per_atom": 8.42, "Hall_mobility_for_each_nm_of_path_cm2_V_s": 0.0964}, "LAK": {"sign": "as of electrons", "Hall_density_1e22_per_cm3": 9.3, "Hall_density_per_atom": 1.88, "Hall_mobility_for_each_nm_of_path_cm2_V_s": 0.415}, "HSE06": {"sign": "as of holes", "Hall_density_1e22_per_cm3": 27.3, "Hall_density_per_atom": 5.52, "Hall_mobility_for_each_nm_of_path_cm2_V_s": 0.145}}, "by_band_in_r²SCAN_for_equal_paths": {"about": "The bands near the Fermi level, upwards in energy, but for those with next to no part. Two that a screw axis sticks together on a face of the zone count as one.", "bands": [{"percent_of_the_conductivity": 0.1, "part_of_the_mean_Hall_coefficient_1e-10_m3_C": 0.114}, {"percent_of_the_conductivity": 31.4, "part_of_the_mean_Hall_coefficient_1e-10_m3_C": 2.85}, {"percent_of_the_conductivity": 40.0, "part_of_the_mean_Hall_coefficient_1e-10_m3_C": -1.12}, {"percent_of_the_conductivity": 15.9, "part_of_the_mean_Hall_coefficient_1e-10_m3_C": -0.136}, {"percent_of_the_conductivity": 12.6, "part_of_the_mean_Hall_coefficient_1e-10_m3_C": -1.77}]}, "magnetoresistance": {"about": "The rise of the resistivity in a field, in % and to no finer than 0.001, for equal paths. It depends only on the field times the path. A mean is over fields and currents along x, y and z. These values have no lab check.", "transverse_mean": {"r²SCAN": {"100 T nm": 3.0, "1000 T nm": 60.0}, "PBEsol": {"100 T nm": 3.3, "1000 T nm": 63.0}, "LAK": {"100 T nm": 2.9, "1000 T nm": 62.0}, "HSE06": {"100 T nm": 2.9, "1000 T nm": 57.0}, "r²SCAN with spin–orbit coupling": {"100 T nm": 2.8, "1000 T nm": 59.0}}, "longitudinal_mean": {"r²SCAN": {"100 T nm": 1.2, "1000 T nm": 19.0}, "PBEsol": {"100 T nm": 1.3, "1000 T nm": 21.0}, "LAK": {"100 T nm": 1.2, "1000 T nm": 20.0}, "HSE06": {"100 T nm": 1.2, "1000 T nm": 20.0}, "r²SCAN with spin–orbit coupling": {"100 T nm": 1.1, "1000 T nm": 19.0}}, "in_r²SCAN_at_100_T_nm": {"field along x": {"current along x": 0.91, "current along y": 1.5, "current along z": 4.9}, "field along y": {"current along x": 1.5, "current along y": 0.93, "current along z": 5.0}, "field along z": {"current along x": 2.5, "current along y": 2.5, "current along z": 1.9}}}, "Fermi_surface": {"r²SCAN": {"rho_lambda_1e-16_ohm_m2": {"along a": 13.4, "along c": 25.9, "mean": 16.0}, "mean_speed_1e5_m_s": 7.34, "ballistic_conductance_1e15_S_m2": {"(0001)": 0.322, "(10-10)": 0.51, "(11-20)": 0.524, "(10-11)": 0.505}}, "PBEsol": {"rho_lambda_1e-16_ohm_m2": {"along a": 13.0, "along c": 25.2, "mean": 15.5}, "mean_speed_1e5_m_s": 6.93, "ballistic_conductance_1e15_S_m2": {"(0001)": 0.329, "(10-10)": 0.525, "(11-20)": 0.54, "(10-11)": 0.52}}, "LAK": {"rho_lambda_1e-16_ohm_m2": {"along a": 13.4, "along c": 27.7, "mean": 16.2}, "mean_speed_1e5_m_s": 7.49, "ballistic_conductance_1e15_S_m2": {"(0001)": 0.308, "(10-10)": 0.509, "(11-20)": 0.522, "(10-11)": 0.503}}, "HSE06": {"rho_lambda_1e-16_ohm_m2": {"along a": 13.1, "along c": 26.4, "mean": 15.8}, "mean_speed_1e5_m_s": 8.27, "ballistic_conductance_1e15_S_m2": {"(0001)": 0.318, "(10-10)": 0.518, "(11-20)": 0.534, "(10-11)": 0.514}}, "r²SCAN with spin–orbit coupling": {"rho_lambda_1e-16_ohm_m2": {"along a": 13.4, "along c": 26.1, "mean": 16.0}, "mean_speed_1e5_m_s": 7.29, "ballistic_conductance_1e15_S_m2": {"(0001)": 0.319, "(10-10)": 0.508, "(11-20)": 0.522, "(10-11)": 0.503}}}, "at_0_K": {"Hall_coefficient_1e-10_m3_C": {"r²SCAN": {"equal_mean_free_paths": {"field along a": -2.07, "field along c": 1.44, "mean": -0.897}, "equal_relaxation_times": {"field along a": -1.15, "field along c": 2.18, "mean": -0.039}}}, "largest_change_of_a_component_with_finer_meshes_and_sheets_in_r²SCAN": {"equal_mean_free_paths": {"1e-10_m3_C": 0.02, "percent_of_the_largest_component": 0.9}, "equal_relaxation_times": {"1e-10_m3_C": 0.003, "percent_of_the_largest_component": 0.1}}}, "copper_calculated_likewise": {"Hall_coefficient_at_295_K_1e-10_m3_C": {"with_the_phonons'_scattering": {"r²SCAN": -0.399, "PBEsol": -0.389, "RPBE": -0.477}, "equal_mean_free_paths": {"r²SCAN": -0.357, "PBEsol": -0.358, "LAK": -0.35, "HSE06": -0.375}, "equal_relaxation_times": {"r²SCAN": -0.452, "PBEsol": -0.453, "LAK": -0.444, "HSE06": -0.472}}, "transverse_magnetoresistance_at_100_T_nm_percent": {"r²SCAN": 0.027, "PBEsol": 0.027, "LAK": 0.027, "HSE06": 0.028}}, "structure_in_r²SCAN": {"conventional_cell": {"lengths_A": [5.6088, 5.6088, 26.6822], "angles_deg": [90.0, 90.0, 120.0]}, "primitive_vectors_A": [[2.8044, 1.6191, 8.8941], [-2.8044, 1.6191, 8.8941], [0.0, -3.2382, 8.8941]], "fractional_sites": [["Ca", 0.0, 0.0, 0.0], ["Ca", 0.1433, 0.1433, 0.1433], ["Ca", 0.8567, 0.8567, 0.8567], ["Ag", 0.3355, 0.3355, 0.3355], ["Ag", 0.6645, 0.6645, 0.6645], ["Al", 0.5, 0.5, 0.5], ["Al", 0.5847, 0.0764, 0.5847], ["Al", 0.5847, 0.5847, 0.0764], ["Al", 0.0764, 0.5847, 0.5847], ["Al", 0.4153, 0.9236, 0.4153], ["Al", 0.9236, 0.4153, 0.4153], ["Al", 0.4153, 0.4153, 0.9236]]}, "notes_on_the_results": {"doubts": ["The mean Hall coefficient's sign depends on the scattering: r²SCAN's for equal paths is the opposite of that for equal times, and so may be wrong.", "In r²SCAN its bands' parts of the mean Hall coefficient for equal paths nearly cancel, so unequal scattering could change even its sign."]}, "run_times": ["r²SCAN relaxation of the crystal, with a search for lower electronic states, in our DFT code (12 atoms): 351 s on 32 vCPUs (Intel Xeon).", "r²SCAN Fermi sheets at 295 K, with their orbits in a magnetic field, in our DFT code, in which at least one calculation stopped for want of memory: 140 s on 16 vCPUs (Intel Xeon).", "r²SCAN Fermi sheets at 295 K, with their orbits in a magnetic field, in our DFT code (12 atoms): 93 s on 16 vCPUs (Intel Xeon).", "r²SCAN Fermi sheets at 0 K, with their orbits in a magnetic field, in our DFT code, 2 runs (12 atoms): 108 to 240 s each on 16 vCPUs (Intel Xeon).", "PBEsol Fermi sheets at 295 K, with their orbits in a magnetic field, in our DFT code, in which at least one calculation stopped for want of memory: 81 s on 16 vCPUs (Intel Xeon).", "PBEsol Fermi sheets at 295 K, with their orbits in a magnetic field, in our DFT code (12 atoms): 52 s on 16 vCPUs (AMD EPYC).", "LAK Fermi sheets at 295 K, with their orbits in a magnetic field, in our DFT code, in which at least one calculation stopped for want of memory: 120 s on 16 vCPUs (Intel Xeon).", "LAK Fermi sheets at 295 K, with their orbits in a magnetic field, in our DFT code (12 atoms): 199 s on 16 vCPUs (Intel Xeon).", "HSE06 Fermi sheets at 295 K, with their orbits in a magnetic field, in our DFT code, in which at least one calculation stopped for want of memory: 100 s on 16 vCPUs (AMD EPYC).", "HSE06 Fermi sheets at 295 K, with their orbits in a magnetic field, in our DFT code (12 atoms): 46 s on 16 vCPUs (AMD EPYC).", "r²SCAN with spin–orbit coupling Fermi sheets at 295 K, with their orbits in a magnetic field, in our DFT code, in which at least one calculation stopped for want of memory: 603 s on 16 vCPUs (Intel Xeon).", "r²SCAN with spin–orbit coupling Fermi sheets at 295 K, with their orbits in a magnetic field, in our DFT code (12 atoms): 109 s on 16 vCPUs (AMD EPYC).", "r²SCAN Fermi sheets at 295 K, for the sum over their triangles, in our DFT code (12 atoms): 474 s on 16 vCPUs (AMD EPYC).", "PBEsol Fermi sheets at 295 K, for the sum over their triangles, in our DFT code (12 atoms): 1,077 s on 16 vCPUs (Intel Xeon).", "LAK Fermi sheets at 295 K, for the sum over their triangles, in our DFT code (12 atoms): 349 s on 16 vCPUs (AMD EPYC).", "HSE06 Fermi sheets at 295 K, for the sum over their triangles, in our DFT code (12 atoms): 973 s on 16 vCPUs (Intel Xeon).", "r²SCAN with spin–orbit coupling Fermi sheets at 295 K, for the sum over their triangles, in our DFT code, in which at least one calculation stopped for want of memory: 647 s on 16 vCPUs (Intel Xeon).", "r²SCAN with spin–orbit coupling Fermi sheets at 295 K, for the sum over their triangles, in our DFT code (12 atoms): 633 s on 32 vCPUs (AMD EPYC)."]}